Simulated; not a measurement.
{"subject": "A step of wet etching: the Ge–O bond of Ge(OH)₃–OGe(OH)₃, attacked in water by H₃PO₄, with 3 further water molecules", "context": "The cluster is a free molecule that stands for one site of GeO₂, with no lattice to hold it. The etchant is met in hot phosphoric acid. Clusters and etchants are crossed systematically, so this needn't be a workable etch, and one step's rate isn't a film's etch rate.", "cluster_smiles": "[OH][Ge]([OH])([OH])[O:2][Ge:1]([OH])([OH])[OH]", "etchant_smiles": "[OH:3]P(O)(O)=O", "numbered_atoms": "1 is the centre, 2 leaves it, and 3 or an atom like it attacks. Protons on N, O, S and halogens are free to move, so the names are of the starting forms.", "total_charge": 0, "method": {"search": "A learned potential (OrbMol-v2), with a correction for the solvent that we fitted to DFT, searched at random for the complexes, intermediates and saddles, with protons passing directly or by way of the other molecules. It kept only paths on which the named etchant breaks the named bond, though a water may bind the centre too, and which leave the cluster's other bonds whole. So an attack by another of the molecules, on another bond or on a capping group may be faster. Most of that search ran on a quicker network that we taught to copy the potential, which then refined the lowest. All structures are closed shells, so no path by way of radicals, or of the solid's own electrons and holes, was searched.", "structures_and_vibrations": "B3LYP-D4 in PySCF, in a C-PCM continuum of water with SMD's radii (but at least 2 Å for metals), then converged the lowest candidates, followed each saddle downhill to both its ends by relaxations in short steps, and gave the vibrations, by differences of its forces. Its basis is def2-SVP on H to F, and def2-TZVP on heavier atoms without the main groups' f functions, with diffuse functions on N, chalcogens and halogens. Every structure, vibration and energy here is from DFT or beyond. ", "energies": "Final energies are single points by PySCF, in the def2-TZVPD basis with density fitting, in SMD's continuum of water at 25 °C, with SMD18's radii for Br and I and at least 2 Å for each metal. Elements past Kr have def2's scalar-relativistic core potentials, and there is no other relativity, no spin–orbit coupling and no counterpoise correction. The second continuum is C-PCM, with 1.2 times the van der Waals radii (1.32 Å for H, and at least 2.4 Å for metals) and no surface tensions. The values in a vacuum are on the same structures. There most ions with two or more negative charges don't bind their last electrons, which only the basis holds in. CCSD(T) is a composite estimate of its basis limit in a vacuum, with ωB97M-V's solvation energy added: Hartree–Fock in quadruple zeta, MP2's correlation extrapolated from triple and quadruple zeta (both by PySCF), and Psi4's DLPNO-CCSD(T) less its local MP2 in triple zeta, with its normal cut-offs, but for a tight one on pairs and looser ones on triples. The bases are jun-cc-pV(n+d)Z for H, B to F and Al to Cl, cc-pwCVnZ for the d block, and aug-cc-pwCVnZ less its highest diffuse shell for the heavier p block, with core potentials from Cu on. The d block's outer cores and the heavier p block's d shells are correlated, and other cores are frozen. On 14 small reactions of ours, the local approximation was 0.014 eV (0.6% of their mean size) from canonical CCSD(T) on average, and at most 0.04 eV (3%), and bound every complex a little too weakly.", "charges_and_bond_orders": "Charges, Wiberg's bond orders (both in intrinsic atomic orbitals) and frontier levels are ωB97M-V's in SMD. Atoms are numbered by their lines in that point's own structure, and angles are in degrees.", "free_energies": "A free energy adds to each method's energy the zero-point and thermal terms of a rigid rotor and harmonic oscillator, with Grimme's free-rotor entropy for soft modes, at 1 mol/L. Each state is the lowest arrangement that was found for it, with no symmetry number or entropy of conformers, so values are for one bond. Changes of conformer and of hydrogen bonds, the moves of protons away from an intermediate's centre or within the reactants' and products' complexes, and a metal's uptake of water are all taken to be fast.", "barriers_and_rates": "The barrier is the largest rise in free energy along the path, from the separate reactants, their complex, or any intermediate that is reached before that rise's top. B3LYP-D4, with estimated thermal terms, judges which minima off the path are so reached. But where such a minimum seemed deep enough to raise the barrier, and its way in lay within about 30 kJ/mol of that top, ωB97M-V at 25 °C settles it for all methods. Every method's barrier is along the path that is lowest by ωB97M-V, which needn't be its own lowest. Rates are Eyring's, with no tunnelling or recrossing. The continuum is that of pure water at 25 °C at every temperature, which is a rough stand-in for a hot or concentrated bath, and its own entropy is counted in the energy. Bringing molecules together costs a gas's entropy here, so a barrier from the separate reactants probably grows too fast with temperature, by roughly 15 kJ/mol in 100 K, and these rates give no reliable activation energy."}, "known_errors": "These calculations missed their check against measurements, in every method. On 31 measured rates of molecules in water, ωB97M-V's barriers are 13 kJ/mol (17%) off on average, which is over a hundredfold in rate. It orders 49 of 53 clearly different pairs of molecules' rates rightly, but its differences are about as far off as the measured ones are large. Against 19 etch rates of Si, Ge and their compounds, each taken as one site's barrier, it's 27 kJ/mol (30%) off, and orders only 16 of 21 clear pairs rightly, so it doesn't predict selectivities. Its 22 activation energies are 30 kJ/mol (51%) too low on average. No molecule tested an oxidation, fluoride's attack on Si, or any bond of Si or Ge but Si–O, and nothing tested HfO₂, ZrO₂, a low-k film or any III–V compound but AlN. In our own tests, three new searches in place of the one, with an earlier and less thorough way of following them up, moved 102 barriers by 4 kJ/mol (6%) on average, 13 of them by over 10, and by at most 26. Converging and vibrating the structures again in a triple-zeta basis on every atom moved 21 smaller cases' barriers by 1.2 kJ/mol (1.4%) on average, and by at most 4. The forces leave out the grid's response. Adding it, on a finer grid, moved 34 structures' free energies by 0.3 kJ/mol on average (0.4% of a typical barrier), and by at most 3.", "separate_reactants": {"about": "The zero of every level is the cluster alone at 1 mol/L, and the etchant together with its waters at 1 mol/L, each in the continuum.", "cluster": {"centre": "Ge6", "centre's_charge": 1.8, "centre's_neighbours": [{"atoms": "Ge6–O5", "group": "O(Ge), which leaves", "length_ang": 1.78, "bond_order": 0.73, "charge": -0.94, "hydrogen_bonds_accepted": 0}, {"atoms": "Ge6–O7", "group": "OH", "length_ang": 1.769, "bond_order": 0.79, "charge": -0.87, "hydrogen_bonds_accepted": 0, "angle_from_the_leaving_atom": 110}, {"atoms": "Ge6–O8", "group": "OH", "length_ang": 1.774, "bond_order": 0.78, "charge": -0.88, "hydrogen_bonds_accepted": 0, "angle_from_the_leaving_atom": 110}, {"atoms": "Ge6–O9", "group": "OH", "length_ang": 1.768, "bond_order": 0.79, "charge": -0.87, "hydrogen_bonds_accepted": 0, "angle_from_the_leaving_atom": 111}], "highest_filled_eV": -11.494, "lowest_empty_eV": 0.254}, "etchant_with_its_waters": {"molecules": "H₃PO₄ + 3 H₂O", "highest_filled_eV": -11.023, "imaginary_modes_counted_as_real_per_cm": ["14i"]}}, "mechanism": "associative: the centre takes a new group, and the bond breaks afterwards", "lowest_path_found": [{"point": "the reactants' complex", "molecules": "Ge₂H₆O₇ + H₃PO₄ + 3 H₂O", "free_energy_at_25_C_kJ_per_mol": {"ωB97M-V": 6.2, "PBE0-D3(BJ)": -3.6, "r²SCAN-D4": -6.9, "LC-ωPBE-D3(BJ)": 5.8, "ωB97M-V in C-PCM": 11.3}, "energy_without_thermal_terms_by_ωB97M-V_kJ_per_mol": -77.4, "centre": "Ge6", "centre's_charge": 1.79, "centre's_neighbours": [{"atoms": "Ge6–O5", "group": "O(Ge), which leaves", "length_ang": 1.772, "bond_order": 0.75, "charge": -0.93, "hydrogen_bonds_accepted": 0}, {"atoms": "Ge6–O7", "group": "OH", "length_ang": 1.765, "bond_order": 0.81, "charge": -0.85, "hydrogen_bonds_accepted": 0, "angle_from_the_leaving_atom": 104}, {"atoms": "Ge6–O8", "group": "OH", "length_ang": 1.784, "bond_order": 0.74, "charge": -0.84, "hydrogen_bonds_accepted": 1, "angle_from_the_leaving_atom": 110}, {"atoms": "Ge6–O9", "group": "OH", "length_ang": 1.772, "bond_order": 0.78, "charge": -0.86, "hydrogen_bonds_accepted": 1, "angle_from_the_leaving_atom": 112}]}, {"point": "saddle 1", "what": "Between the two ends of its descents, Ge6–O14 forms.", "unstable_mode_per_cm": "85i", "that_mode_mostly_changes": ["Ge6–O14"], "free_energy_at_25_C_kJ_per_mol": {"ωB97M-V": 23.1, "PBE0-D3(BJ)": 19.5, "r²SCAN-D4": 14.2, "LC-ωPBE-D3(BJ)": 24.9, "ωB97M-V in C-PCM": 10.5}, "energy_without_thermal_terms_by_ωB97M-V_kJ_per_mol": -52.7, "centre": "Ge6", "centre's_charge": 1.76, "centre's_neighbours": [{"atoms": "Ge6–O5", "group": "O(Ge), which leaves", "length_ang": 1.774, "bond_order": 0.72, "charge": -0.93, "hydrogen_bonds_accepted": 0}, {"atoms": "Ge6–O7", "group": "OH", "length_ang": 1.787, "bond_order": 0.73, "charge": -0.82, "hydrogen_bonds_accepted": 1, "angle_from_the_leaving_atom": 114}, {"atoms": "Ge6–O8", "group": "OH", "length_ang": 1.801, "bond_order": 0.72, "charge": -0.9, "hydrogen_bonds_accepted": 0, "angle_from_the_leaving_atom": 101}, {"atoms": "Ge6–O9", "group": "OH", "length_ang": 1.787, "bond_order": 0.74, "charge": -0.84, "hydrogen_bonds_accepted": 1, "angle_from_the_leaving_atom": 118}, {"atoms": "Ge6–O14", "group": "O(P)", "length_ang": 2.399, "bond_order": 0.19, "charge": -1.01, "hydrogen_bonds_accepted": 0, "angle_from_the_leaving_atom": 85}]}, {"point": "intermediate 1", "what": "an adduct", "molecules": "Ge₂H₉PO₁₁ + 3 H₂O", "free_energy_at_25_C_kJ_per_mol": {"ωB97M-V": 18.7, "PBE0-D3(BJ)": 14.9, "r²SCAN-D4": 5.3, "LC-ωPBE-D3(BJ)": 20.0, "ωB97M-V in C-PCM": 8.1}, "energy_without_thermal_terms_by_ωB97M-V_kJ_per_mol": -58.9, "centre": "Ge6", "centre's_charge": 1.74, "centre's_neighbours": [{"atoms": "Ge6–O5", "group": "O(Ge), which leaves", "length_ang": 1.797, "bond_order": 0.69, "charge": -0.93, "hydrogen_bonds_accepted": 0}, {"atoms": "Ge6–O7", "group": "OH", "length_ang": 1.807, "bond_order": 0.7, "charge": -0.83, "hydrogen_bonds_accepted": 1, "angle_from_the_leaving_atom": 118}, {"atoms": "Ge6–O8", "group": "OH", "length_ang": 1.845, "bond_order": 0.65, "charge": -0.92, "hydrogen_bonds_accepted": 0, "angle_from_the_leaving_atom": 94}, {"atoms": "Ge6–O9", "group": "OH", "length_ang": 1.81, "bond_order": 0.7, "charge": -0.84, "hydrogen_bonds_accepted": 1, "angle_from_the_leaving_atom": 117}, {"atoms": "Ge6–O14", "group": "O(P)", "length_ang": 2.019, "bond_order": 0.39, "charge": -0.96, "hydrogen_bonds_accepted": 0, "angle_from_the_leaving_atom": 90}]}, {"point": "saddle 2", "what": "Between the two ends of its descents, Ge6–O5 breaks and H27 moves from O14 to O5.", "unstable_mode_per_cm": "770i", "that_mode_mostly_changes": ["O14–H27", "O5–H27"], "free_energy_at_25_C_kJ_per_mol": {"ωB97M-V": 39.0, "PBE0-D3(BJ)": 30.2, "r²SCAN-D4": 17.6, "LC-ωPBE-D3(BJ)": 38.4, "ωB97M-V in C-PCM": 40.3}, "energy_without_thermal_terms_by_ωB97M-V_kJ_per_mol": -39.2, "centre": "Ge6", "centre's_charge": 1.74, "centre's_neighbours": [{"atoms": "Ge6–O5", "group": "O(Ge), which leaves", "length_ang": 2.041, "bond_order": 0.39, "charge": -0.86, "hydrogen_bonds_accepted": 1}, {"atoms": "Ge6–O7", "group": "OH", "length_ang": 1.799, "bond_order": 0.72, "charge": -0.84, "hydrogen_bonds_accepted": 0, "angle_from_the_leaving_atom": 82}, {"atoms": "Ge6–O8", "group": "OH", "length_ang": 1.821, "bond_order": 0.69, "charge": -0.91, "hydrogen_bonds_accepted": 0, "angle_from_the_leaving_atom": 176}, {"atoms": "Ge6–O9", "group": "OH", "length_ang": 1.803, "bond_order": 0.72, "charge": -0.84, "hydrogen_bonds_accepted": 1, "angle_from_the_leaving_atom": 87}, {"atoms": "Ge6–O12", "group": "O(P)", "length_ang": 1.837, "bond_order": 0.6, "charge": -0.95, "hydrogen_bonds_accepted": 0, "angle_from_the_leaving_atom": 88}], "other_changing_bonds": [{"atoms": "O5–H27", "length_ang": 1.209, "bond_order": 0.41}, {"atoms": "O14–H27", "length_ang": 1.205, "bond_order": 0.42}]}, {"point": "the products' complex", "molecules": "GeH₅PO₇ + GeH₄O₄ + 3 H₂O", "free_energy_at_25_C_kJ_per_mol": {"ωB97M-V": 10.2, "PBE0-D3(BJ)": 2.1, "r²SCAN-D4": -0.6, "LC-ωPBE-D3(BJ)": 11.3, "ωB97M-V in C-PCM": 13.4}, "energy_without_thermal_terms_by_ωB97M-V_kJ_per_mol": -70.1, "centre": "Ge6", "centre's_charge": 1.81, "centre's_neighbours": [{"atoms": "Ge6–O5", "group": "OH(Ge), which leaves", "length_ang": 3.458, "bond_order": 0, "charge": -0.85, "hydrogen_bonds_accepted": 1}, {"atoms": "Ge6–O7", "group": "OH", "length_ang": 1.754, "bond_order": 0.83, "charge": -0.86, "hydrogen_bonds_accepted": 0}, {"atoms": "Ge6–O8", "group": "OH", "length_ang": 1.768, "bond_order": 0.79, "charge": -0.82, "hydrogen_bonds_accepted": 1}, {"atoms": "Ge6–O9", "group": "OH", "length_ang": 1.776, "bond_order": 0.76, "charge": -0.83, "hydrogen_bonds_accepted": 1}, {"atoms": "Ge6–O12", "group": "O(P)", "length_ang": 1.783, "bond_order": 0.67, "charge": -0.94, "hydrogen_bonds_accepted": 0}]}], "barrier": {"at_25_C_kJ_per_mol": {"ωB97M-V": 39.0, "PBE0-D3(BJ)": 33.7, "r²SCAN-D4": 24.5, "LC-ωPBE-D3(BJ)": 38.4, "ωB97M-V in C-PCM": 40.3}, "range_over_the_methods_kJ_per_mol": 15.8, "that_range_as_percent_of_ωB97M-V's_barrier": 41, "by_ωB97M-V_it_runs": "from the separate reactants to saddle 2", "its_parts_by_ωB97M-V_kJ_per_mol": {"energy_in_a_vacuum": -162.9, "the_continuum": 123.8, "zero_point_energy": 7.8, "thermal_enthalpy": -9.3, "minus_T_times_entropy": 79.7}, "the_same_rise_by_the_structures'_B3LYP-D4_kJ_per_mol": 21.4}, "rates": [{"celsius": 25, "barrier_by_ωB97M-V_kJ_per_mol": 39.0, "log10_of_the_rate_per_second_with_1_mol_per_L_of_etchant": {"ωB97M-V": 6.0, "PBE0-D3(BJ)": 6.9, "r²SCAN-D4": 8.5, "LC-ωPBE-D3(BJ)": 6.1, "ωB97M-V in C-PCM": 5.7}, "log10_of_the_dilute_rate_constant_from_the_separate_reactants_by_ωB97M-V_L_per_mol_s": 6.0}, {"celsius": 80, "barrier_by_ωB97M-V_kJ_per_mol": 53.3, "log10_of_the_rate_per_second_with_1_mol_per_L_of_etchant": {"ωB97M-V": 5.0, "PBE0-D3(BJ)": 6.3, "r²SCAN-D4": 8.2, "LC-ωPBE-D3(BJ)": 5.1, "ωB97M-V in C-PCM": 4.8}}, {"celsius": 160, "barrier_by_ωB97M-V_kJ_per_mol": 74.1, "log10_of_the_rate_per_second_with_1_mol_per_L_of_etchant": {"ωB97M-V": 4.0, "PBE0-D3(BJ)": 5.1, "r²SCAN-D4": 6.6, "LC-ωPBE-D3(BJ)": 4.1, "ωB97M-V in C-PCM": 3.9}}], "another_path": {"mechanism": "associative: the centre takes a new group, and the bond breaks afterwards", "points": ["the reactants' complex", "saddle 1", "intermediate 1", {"point": "saddle 3", "what": "Between the two ends of its descents, H27 moves from O14 to O5.", "unstable_mode_per_cm": "764i", "that_mode_mostly_changes": ["O5–H27", "O14–H27"], "free_energy_at_25_C_kJ_per_mol": {"ωB97M-V": 41.7, "PBE0-D3(BJ)": 33.3, "r²SCAN-D4": 21.0, "LC-ωPBE-D3(BJ)": 41.6, "ωB97M-V in C-PCM": 45.1}, "energy_without_thermal_terms_by_ωB97M-V_kJ_per_mol": -38.2, "centre": "Ge6", "centre's_charge": 1.74, "centre's_neighbours": [{"atoms": "Ge6–O5", "group": "O(Ge), which leaves", "length_ang": 2.017, "bond_order": 0.41, "charge": -0.86, "hydrogen_bonds_accepted": 1}, {"atoms": "Ge6–O7", "group": "OH", "length_ang": 1.798, "bond_order": 0.73, "charge": -0.85, "hydrogen_bonds_accepted": 1, "angle_from_the_leaving_atom": 84}, {"atoms": "Ge6–O8", "group": "OH", "length_ang": 1.824, "bond_order": 0.69, "charge": -0.91, "hydrogen_bonds_accepted": 0, "angle_from_the_leaving_atom": 176}, {"atoms": "Ge6–O9", "group": "OH", "length_ang": 1.805, "bond_order": 0.71, "charge": -0.84, "hydrogen_bonds_accepted": 1, "angle_from_the_leaving_atom": 87}, {"atoms": "Ge6–O12", "group": "O(P)", "length_ang": 1.849, "bond_order": 0.59, "charge": -0.95, "hydrogen_bonds_accepted": 0, "angle_from_the_leaving_atom": 87}], "other_changing_bonds": [{"atoms": "O5–H27", "length_ang": 1.212, "bond_order": 0.41}, {"atoms": "O14–H27", "length_ang": 1.2, "bond_order": 0.42}]}, {"point": "intermediate 2", "what": "an adduct", "molecules": "Ge₂H₉PO₁₁ + 3 H₂O", "free_energy_at_25_C_kJ_per_mol": {"ωB97M-V": 22.7, "PBE0-D3(BJ)": 21.7, "r²SCAN-D4": 12.4, "LC-ωPBE-D3(BJ)": 25.8, "ωB97M-V in C-PCM": 16.9}, "energy_without_thermal_terms_by_ωB97M-V_kJ_per_mol": -59.0, "centre": "Ge6", "centre's_charge": 1.76, "centre's_neighbours": [{"atoms": "Ge6–O5", "group": "OH(Ge), which leaves", "length_ang": 2.145, "bond_order": 0.31, "charge": -0.8, "hydrogen_bonds_accepted": 0}, {"atoms": "Ge6–O7", "group": "OH", "length_ang": 1.776, "bond_order": 0.79, "charge": -0.86, "hydrogen_bonds_accepted": 0, "angle_from_the_leaving_atom": 85}, {"atoms": "Ge6–O8", "group": "OH", "length_ang": 1.826, "bond_order": 0.67, "charge": -0.85, "hydrogen_bonds_accepted": 1, "angle_from_the_leaving_atom": 175}, {"atoms": "Ge6–O9", "group": "OH", "length_ang": 1.79, "bond_order": 0.73, "charge": -0.84, "hydrogen_bonds_accepted": 1, "angle_from_the_leaving_atom": 82}, {"atoms": "Ge6–O12", "group": "O(P)", "length_ang": 1.814, "bond_order": 0.62, "charge": -0.94, "hydrogen_bonds_accepted": 0, "angle_from_the_leaving_atom": 84}]}, {"point": "saddle 4", "what": "Between the two ends of its descents, Ge6–O5 breaks.", "unstable_mode_per_cm": "69i", "that_mode_mostly_changes": ["O5–Ge6"], "free_energy_at_25_C_kJ_per_mol": {"ωB97M-V": 23.9, "PBE0-D3(BJ)": 22.7, "r²SCAN-D4": 15.5, "LC-ωPBE-D3(BJ)": 27.3, "ωB97M-V in C-PCM": 17.1}, "energy_without_thermal_terms_by_ωB97M-V_kJ_per_mol": -57.2, "centre": "Ge6", "centre's_charge": 1.78, "centre's_neighbours": [{"atoms": "Ge6–O5", "group": "OH(Ge), which leaves", "length_ang": 2.436, "bond_order": 0.17, "charge": -0.83, "hydrogen_bonds_accepted": 0}, {"atoms": "Ge6–O7", "group": "OH", "length_ang": 1.764, "bond_order": 0.81, "charge": -0.85, "hydrogen_bonds_accepted": 0, "angle_from_the_leaving_atom": 79}, {"atoms": "Ge6–O8", "group": "OH", "length_ang": 1.8, "bond_order": 0.71, "charge": -0.84, "hydrogen_bonds_accepted": 1, "angle_from_the_leaving_atom": 176}, {"atoms": "Ge6–O9", "group": "OH", "length_ang": 1.779, "bond_order": 0.75, "charge": -0.83, "hydrogen_bonds_accepted": 1, "angle_from_the_leaving_atom": 78}, {"atoms": "Ge6–O12", "group": "O(P)", "length_ang": 1.797, "bond_order": 0.64, "charge": -0.94, "hydrogen_bonds_accepted": 0, "angle_from_the_leaving_atom": 80}]}, "the products' complex"], "barrier_at_25_C_kJ_per_mol": {"ωB97M-V": 41.7, "PBE0-D3(BJ)": 36.9, "r²SCAN-D4": 27.9, "LC-ωPBE-D3(BJ)": 41.6, "ωB97M-V in C-PCM": 45.1}}, "other_minima": [{"point": "intermediate 3", "what": "an adduct", "molecules": "Ge₂H₉PO₁₁ + 3 H₂O", "free_energy_at_25_C_kJ_per_mol": {"ωB97M-V": 11.6, "PBE0-D3(BJ)": 13.6, "r²SCAN-D4": 4.4, "LC-ωPBE-D3(BJ)": 16.2, "ωB97M-V in C-PCM": 8.7}, "energy_without_thermal_terms_by_ωB97M-V_kJ_per_mol": -76.0, "centre": "Ge6", "centre's_charge": 1.75, "centre's_neighbours": [{"atoms": "Ge6–O5", "group": "O(Ge), which leaves", "length_ang": 1.77, "bond_order": 0.73, "charge": -0.94, "hydrogen_bonds_accepted": 0}, {"atoms": "Ge6–O7", "group": "OH", "length_ang": 1.786, "bond_order": 0.75, "charge": -0.83, "hydrogen_bonds_accepted": 1, "angle_from_the_leaving_atom": 122}, {"atoms": "Ge6–O8", "group": "OH₂", "length_ang": 2.082, "bond_order": 0.36, "charge": -0.7, "hydrogen_bonds_accepted": 0, "angle_from_the_leaving_atom": 87}, {"atoms": "Ge6–O9", "group": "OH", "length_ang": 1.788, "bond_order": 0.75, "charge": -0.82, "hydrogen_bonds_accepted": 1, "angle_from_the_leaving_atom": 115}, {"atoms": "Ge6–O14", "group": "O(P)", "length_ang": 1.886, "bond_order": 0.53, "charge": -0.95, "hydrogen_bonds_accepted": 0, "angle_from_the_leaving_atom": 97}]}], "ways_into_side_wells": [{"from": "intermediate 1", "to": "intermediate 3", "point": "saddle 5", "what": "Between the two ends of its descents, H24 moves from O10 to O15, H26 moves from O16 to O13 and H28 moves from O15 to O8.", "unstable_mode_per_cm": "343i", "that_mode_mostly_changes": ["O15–H24", "O10–H24"], "free_energy_at_25_C_kJ_per_mol": {"ωB97M-V": 35.6, "PBE0-D3(BJ)": 29.8, "r²SCAN-D4": 15.7, "LC-ωPBE-D3(BJ)": 36.9, "ωB97M-V in C-PCM": 29.8}, "energy_without_thermal_terms_by_ωB97M-V_kJ_per_mol": -39.1, "centre": "Ge6", "centre's_charge": 1.73, "centre's_neighbours": [{"atoms": "Ge6–O5", "group": "O(Ge), which leaves", "length_ang": 1.931, "bond_order": 0.51, "charge": -0.93, "hydrogen_bonds_accepted": 1}, {"atoms": "Ge6–O7", "group": "OH", "length_ang": 1.799, "bond_order": 0.75, "charge": -0.88, "hydrogen_bonds_accepted": 0, "angle_from_the_leaving_atom": 88}, {"atoms": "Ge6–O8", "group": "OH", "length_ang": 1.866, "bond_order": 0.61, "charge": -0.86, "hydrogen_bonds_accepted": 1, "angle_from_the_leaving_atom": 170}, {"atoms": "Ge6–O9", "group": "OH", "length_ang": 1.793, "bond_order": 0.74, "charge": -0.86, "hydrogen_bonds_accepted": 0, "angle_from_the_leaving_atom": 90}, {"atoms": "Ge6–O12", "group": "O(P)", "length_ang": 1.876, "bond_order": 0.53, "charge": -0.94, "hydrogen_bonds_accepted": 0, "angle_from_the_leaving_atom": 87}], "other_changing_bonds": [{"atoms": "O10–H24", "length_ang": 1.138, "bond_order": 0.49}, {"atoms": "O13–H26", "length_ang": 1.069, "bond_order": 0.58}, {"atoms": "O15–H24", "length_ang": 1.297, "bond_order": 0.34}, {"atoms": "O16–H26", "length_ang": 1.425, "bond_order": 0.25}]}], "net_reaction": {"about": "That bond's reaction with the neutral reagent, between separate molecules in the continuum with no explicit water, each at 1 mol/L but for water, which is pure. Against eight measured equilibria, ωB97M-V's net reactions are 28 kJ/mol (109%) too favourable for the four in which HF replaces a borate's OH, and 6 (47%) off on average for the rest.", "smiles": "O=P(O)(O)O + [OH][Ge]([OH])([OH])[O][Ge]([OH])([OH])[OH] >> O=P(O)(O)[O][Ge]([OH])([OH])[OH] + [OH][Ge]([OH])([OH])[OH]", "free_energy_at_25_C_kJ_per_mol": {"ωB97M-V": -1.2, "PBE0-D3(BJ)": -1.5, "r²SCAN-D4": -0.5, "LC-ωPBE-D3(BJ)": -1.7, "CCSD(T)": -0.3, "ωB97M-V in C-PCM": 4.0}, "energy_without_thermal_terms_by_ωB97M-V_kJ_per_mol": -1.3}, "other_saddles_or_held_points": {"about": "These are the structures' own B3LYP-D4 energies, with no thermal terms, above the reactants' complex. None is on the paths above.", "list": [{"between": ["intermediate 3", "an adduct"], "is_a_saddle": true, "energy_kJ_per_mol": 38.1, "changing_bonds_ang": ["O–H 1.15", "O–H 1.28"]}, {"between": ["intermediate 2", "an adduct"], "is_a_saddle": true, "energy_kJ_per_mol": 39.9, "changing_bonds_ang": ["O–H 1.23", "O–H 1.56", "O–H 1.19", "O–H 1.03"]}]}, "starts_in_the_search": 10495, "series": ["Ge–OGe(OH)₃, with OH or F on the centre, in which what changes is the number of F groups on the centre", "Ge(OH)₃ bound to a bridge or a halogen, in which what changes is the group that leaves", "M(OH)₃–OM(OH)₃, in which what changes is the element M", "Ge(OH)₃–OGe(OH)₃ with each etchant"], "structures_ang": {"the separate cluster": ["O -1.713 0.677 0.645", "Ge -0.489 -0.357 1.429", "O 0.066 0.239 2.997", "O -1.063 -1.975 1.843", "O 0.837 -0.387 0.258", "Ge 0.955 0.186 -1.424", "O 2.352 1.255 -1.607", "O -0.570 0.955 -1.904", "O 1.410 -1.136 -2.508", "H -2.595 0.633 1.051", "H 0.411 1.146 2.950", "H -1.401 -2.460 1.071", "H 2.268 2.072 -1.087", "H -1.192 0.974 -1.143", "H 0.725 -1.821 -2.571"], "the reactants' complex": ["O -1.213 -2.074 0.112", "Ge -1.067 -1.393 -1.525", "O -1.703 -2.673 -2.555", "O -2.022 0.092 -1.689", "O 0.630 -1.083 -1.958", "Ge 1.947 -0.243 -1.122", "O 3.398 -0.796 -1.960", "O 1.911 -0.635 0.618", "O 1.791 1.520 -1.218", "O -0.032 2.745 2.100", "P -0.826 1.697 1.255", "O -0.697 1.920 -0.222", "O -2.276 1.799 1.804", "O -0.340 0.249 1.672", "O 2.395 2.911 1.208", "O 1.213 -3.185 1.001", "O -3.923 0.463 0.352", "H -1.140 -1.360 0.779", "H -1.654 -2.459 -3.502", "H -1.539 0.847 -1.254", "H 4.215 -0.420 -1.590", "H 1.781 -1.616 0.775", "H 0.865 1.770 -0.955", "H 0.941 2.846 1.798", "H 0.562 -0.035 1.314", "H -2.968 1.261 1.263", "H 3.018 2.422 1.769", "H 2.362 2.410 0.363", "H 1.602 -3.820 0.380", "H 0.314 -2.998 0.650", "H -4.172 -0.379 0.763", "H -3.369 0.219 -0.426"], "saddle 1": ["O -0.297 -2.136 1.422", "Ge 0.622 -0.790 2.091", "O -0.498 0.459 2.711", "O 1.596 -1.458 3.414", "O 1.684 0.049 0.975", "Ge 1.824 0.338 -0.770", "O 1.648 2.056 -1.227", "O 3.605 0.197 -0.997", "O 1.253 -0.937 -1.884", "O -1.483 2.162 0.954", "P -1.735 1.364 -0.385", "O -3.067 0.559 -0.244", "O -2.098 2.456 -1.431", "O -0.569 0.494 -0.730", "O 1.113 -3.346 -0.480", "O -2.918 -1.729 0.882", "O -0.144 3.223 -2.863", "H 0.206 -2.641 0.714", "H -1.135 0.127 3.366", "H 2.143 -0.786 3.855", "H 2.528 2.460 -1.324", "H 3.955 -0.631 -0.633", "H 0.285 -0.843 -1.955", "H -1.123 1.575 1.685", "H -3.004 -0.350 0.235", "H -1.329 2.787 -2.037", "H 0.622 -4.006 -0.994", "H 1.232 -2.580 -1.086", "H -1.965 -1.904 1.093", "H -3.379 -1.747 1.735", "H -0.154 2.801 -3.736", "H 0.582 2.776 -2.357"], "intermediate 1": ["O -0.271 -2.195 1.533", "Ge 0.644 -0.822 2.171", "O -0.447 0.491 2.717", "O 1.501 -1.310 3.646", "O 1.782 -0.113 1.047", "Ge 1.703 0.539 -0.626", "O 1.418 2.310 -0.844", "O 3.529 0.769 -0.770", "O 1.541 -0.666 -1.966", "O -1.598 1.951 0.864", "P -1.617 1.085 -0.447", "O -2.811 0.095 -0.406", "O -1.984 2.036 -1.604", "O -0.306 0.348 -0.598", "O 0.265 -2.883 -0.973", "O -2.915 -1.648 1.429", "O -0.114 3.132 -2.857", "H -0.050 -2.426 0.578", "H -1.081 0.204 3.395", "H 1.918 -2.184 3.559", "H 2.273 2.771 -0.812", "H 4.010 -0.011 -0.454", "H 2.420 -0.862 -2.329", "H -1.172 1.464 1.638", "H -2.849 -0.616 0.349", "H -1.221 2.497 -2.157", "H -0.568 -2.994 -1.456", "H 0.710 -2.111 -1.402", "H -1.973 -1.948 1.516", "H -3.418 -2.428 1.148", "H 0.591 2.864 -2.208", "H 0.090 2.660 -3.680"], "saddle 2": ["O -0.901 -1.399 2.218", "Ge -1.926 -0.229 1.332", "O -3.049 -1.343 0.521", "O -2.897 0.839 2.352", "O -0.980 0.660 0.113", "Ge 0.660 1.729 0.687", "O -0.128 1.595 2.298", "O 2.071 2.685 1.327", "O 0.259 2.864 -0.655", "O 2.552 -0.192 -2.185", "P 1.573 -0.704 -1.066", "O 1.682 0.304 0.136", "O 2.006 -2.076 -0.641", "O 0.119 -0.620 -1.590", "O -1.522 -2.889 -1.216", "O 0.163 -3.267 0.648", "O 2.104 2.325 -2.710", "H -0.226 -0.945 2.752", "H -3.811 -0.892 0.121", "H -2.323 1.546 2.700", "H 0.435 1.935 3.012", "H 2.728 2.859 0.635", "H -0.592 2.628 -1.060", "H 2.394 0.778 -2.447", "H -0.983 -2.160 -1.593", "H 0.979 -2.825 0.185", "H -0.552 -0.013 -0.795", "H -2.210 -2.413 -0.698", "H -0.561 -3.245 -0.099", "H -0.174 -2.599 1.321", "H 1.437 2.595 -2.035", "H 1.673 2.469 -3.567"], "the products' complex": ["O -3.534 1.045 2.021", "Ge -2.557 -0.062 1.042", "O -1.200 -0.770 1.958", "O -3.544 -1.416 0.482", "O -2.015 0.978 -0.293", "Ge 1.156 1.825 0.796", "O -0.062 2.834 0.037", "O 2.756 2.570 0.691", "O 0.721 1.242 2.415", "O 2.174 -0.028 -2.369", "P 1.134 -0.532 -1.325", "O 1.402 0.241 0.015", "O 1.525 -2.009 -0.997", "O -0.269 -0.389 -1.817", "O 4.129 1.335 -1.427", "O -0.202 -3.022 0.608", "O -1.993 -2.533 -1.466", "H -3.831 0.646 2.855", "H -0.530 -0.095 2.214", "H -3.081 -1.893 -0.253", "H -0.901 2.307 -0.054", "H 3.744 1.875 -0.700", "H 0.431 1.947 3.018", "H 2.981 0.500 -2.007", "H 4.469 1.974 -2.073", "H 0.878 -2.459 -0.330", "H -1.418 0.477 -0.912", "H 2.751 3.539 0.784", "H -0.923 -3.106 -0.054", "H -0.489 -2.261 1.165", "H -2.302 -2.965 -2.276", "H -1.401 -1.796 -1.746"], "saddle 3": ["O -0.729 -1.243 2.279", "Ge -1.932 -0.215 1.418", "O -3.148 -1.215 0.625", "O -2.827 0.838 2.515", "O -1.000 0.684 0.198", "Ge 0.579 1.858 0.639", "O -0.200 1.959 2.256", "O 2.003 2.876 1.153", "O 0.126 2.865 -0.789", "O 2.500 -0.137 -2.152", "P 1.547 -0.627 -1.004", "O 1.641 0.421 0.163", "O 2.013 -1.979 -0.544", "O 0.082 -0.598 -1.512", "O -1.557 -2.774 -1.053", "O 0.230 -3.169 0.785", "O 2.021 2.345 -2.766", "H -1.036 -1.535 3.154", "H -2.723 -1.839 -0.011", "H -2.218 1.542 2.809", "H 0.367 2.431 2.888", "H 2.684 2.913 0.464", "H -0.718 2.566 -1.166", "H 2.328 0.824 -2.446", "H -1.811 -3.394 -1.754", "H 1.027 -2.723 0.273", "H -0.582 0.011 -0.719", "H -1.007 -2.071 -1.472", "H -0.507 -3.204 0.088", "H -0.095 -2.473 1.445", "H 1.321 2.607 -2.120", "H 1.618 2.454 -3.641"], "intermediate 2": ["O 0.314 -2.094 -3.040", "Ge 0.413 -2.177 -1.287", "O 1.919 -1.465 -0.671", "O 0.253 -3.888 -0.876", "O -0.984 -1.257 -0.602", "Ge -1.437 0.803 -0.996", "O -3.132 0.273 -1.027", "O -1.740 2.590 -1.213", "O -0.326 0.511 -2.368", "O 0.799 2.627 1.841", "P 0.644 1.168 1.319", "O -0.776 1.071 0.672", "O 1.710 1.036 0.167", "O 0.810 0.164 2.410", "O -1.178 -1.741 1.947", "O 2.348 -2.059 1.866", "O -0.238 4.318 0.225", "H 0.079 -1.171 -3.270", "H 2.150 -1.796 0.252", "H 0.559 -4.091 0.024", "H -3.195 -0.695 -0.972", "H -0.833 4.940 0.672", "H -0.087 1.345 -2.805", "H -0.472 -1.131 2.261", "H -0.864 -2.633 2.163", "H 1.811 0.112 -0.220", "H -1.119 -1.479 0.384", "H -2.133 2.817 -2.070", "H 3.265 -1.941 2.157", "H 1.867 -1.254 2.176", "H -0.825 3.747 -0.340", "H 0.398 3.350 1.222"], "saddle 4": ["O 0.323 -2.072 -3.032", "Ge 0.397 -2.232 -1.279", "O 1.888 -1.488 -0.646", "O 0.370 -3.977 -0.975", "O -1.033 -1.412 -0.593", "Ge -1.492 0.942 -1.019", "O -3.119 0.259 -1.043", "O -1.818 2.702 -1.209", "O -0.370 0.542 -2.340", "O 0.788 2.623 1.786", "P 0.622 1.162 1.276", "O -0.810 1.061 0.640", "O 1.671 1.007 0.117", "O 0.780 0.170 2.377", "O -1.177 -1.774 2.030", "O 2.335 -2.057 1.904", "O -0.205 4.372 0.210", "H 0.066 -1.147 -3.226", "H 2.123 -1.813 0.275", "H 0.659 -4.204 -0.075", "H -3.071 -0.710 -0.978", "H -0.760 5.013 0.681", "H 0.001 1.349 -2.735", "H -0.478 -1.131 2.291", "H -0.836 -2.642 2.293", "H 1.770 0.068 -0.248", "H -1.126 -1.582 0.395", "H -2.172 2.944 -2.080", "H 3.253 -1.924 2.185", "H 1.852 -1.246 2.191", "H -0.829 3.839 -0.346", "H 0.403 3.360 1.173"], "intermediate 3": ["O 0.998 1.180 -2.720", "Ge 1.559 -0.028 -1.556", "O 2.260 -1.427 -2.402", "O 2.890 0.499 -0.525", "O 0.149 -0.577 -0.628", "Ge -0.351 -0.451 1.066", "O 0.687 0.308 2.305", "O 0.596 -2.281 1.366", "O -1.872 -1.292 1.484", "O -2.502 1.384 -1.325", "P -1.601 2.115 -0.280", "O -0.391 2.712 -0.921", "O -2.570 3.233 0.311", "O -1.307 1.167 0.902", "O 1.796 2.539 0.899", "O 2.509 -3.136 -0.189", "O -3.782 -0.643 -0.399", "H 0.447 1.834 -2.219", "H 1.690 -1.770 -3.110", "H 2.472 -2.685 -1.063", "H 1.406 -0.275 2.597", "H 0.831 -2.541 2.273", "H -1.723 -2.242 1.620", "H -3.059 0.600 -0.966", "H 2.608 1.287 0.015", "H -2.141 3.859 0.919", "H 1.063 2.713 0.269", "H 1.406 1.911 1.542", "H 1.350 -2.574 0.752", "H 2.377 -4.078 -0.379", "H -4.614 -0.399 0.038", "H -3.181 -0.942 0.326"], "saddle 5": ["O -3.316 -1.014 0.379", "Ge -2.145 -0.005 1.231", "O -3.061 1.128 2.247", "O -1.125 -1.120 2.202", "O -1.160 0.931 0.109", "Ge 0.514 1.789 0.543", "O 0.096 3.082 -0.636", "O 2.249 2.454 0.716", "O 0.073 1.783 2.281", "O 2.307 -0.155 -2.256", "P 1.267 -0.637 -1.246", "O 1.347 0.181 0.056", "O 1.522 -2.127 -0.952", "O -0.184 -0.456 -1.825", "O 3.507 1.839 -1.542", "O -0.196 -3.157 0.533", "O -2.039 -2.625 -1.430", "H -2.898 -1.617 -0.285", "H -3.706 0.674 2.814", "H -0.408 -0.629 2.641", "H -0.823 2.969 -0.929", "H 2.241 3.412 0.863", "H 0.814 2.081 2.832", "H 2.889 0.772 -1.944", "H 4.436 1.628 -1.353", "H 0.814 -2.587 -0.295", "H -0.754 0.088 -1.171", "H 3.092 2.115 -0.663", "H -0.949 -3.183 -0.101", "H -0.463 -2.472 1.194", "H -2.500 -3.132 -2.116", "H -1.440 -2.009 -1.895"]}, "run_times": ["search by a learned potential (OrbMol-v2) plus a model of solvation (32 atoms): 1,034 s on 32 vCPUs (AMD EPYC).", "convergence of saddles, with the descents to their ends, by B3LYP-D4 in C-PCM water, in PySCF, 7 runs (32 atoms): 946 to 2,054 s each on 16 vCPUs (AMD EPYC, Intel Xeon).", "relaxation of the lowest candidates by B3LYP-D4 in C-PCM water, in PySCF, 6 runs (32 atoms): 476 to 1,016 s each on 16 vCPUs (AMD EPYC).", "vibrations by B3LYP-D4 in C-PCM water, in PySCF, 11 runs (32 atoms): 1,465 to 2,773 s each on 32 vCPUs (AMD EPYC, Intel Xeon).", "def2-TZVPD single points in PySCF, in four functionals in SMD water, and in ωB97M-V also in C-PCM and a vacuum, 14 runs (32 atoms): 538 to 1,468 s each on 16 vCPUs (AMD EPYC, Intel Xeon).", "search by a learned potential (OrbMol-v2) plus a model of solvation, 4 runs (14 to 17 atoms): 130 to 428 s each on 16 vCPUs (AMD EPYC, Intel Xeon).", "relaxation of the lowest candidates by B3LYP-D4 in C-PCM water, in PySCF, 2 runs (14 to 15 atoms): 247 to 366 s each on 8 vCPUs (Intel Xeon).", "vibrations by B3LYP-D4 in C-PCM water, in PySCF, 4 runs (14 to 17 atoms): 212 to 256 s each on 16 vCPUs (AMD EPYC, Intel Xeon).", "relaxation of the lowest candidates by B3LYP-D4 in C-PCM water, in PySCF, 4 runs (8 to 17 atoms): 66 to 276 s each on 4 vCPUs (AMD EPYC, Intel Xeon).", "def2-TZVPD single points in PySCF, in four functionals in SMD water, and in ωB97M-V also in C-PCM and a vacuum, 6 runs (8 to 17 atoms): 103 to 336 s each on 4 vCPUs (AMD EPYC, Intel Xeon).", "search by a learned potential (OrbMol-v2) plus a model of solvation, 2 runs (8 to 9 atoms): 161 to 198 s each on 4 vCPUs (AMD EPYC, Intel Xeon).", "vibrations by B3LYP-D4 in C-PCM water, in PySCF, 2 runs (8 to 9 atoms): 79 to 126 s each on 4 vCPUs (AMD EPYC)."]}